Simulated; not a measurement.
{"formula": "BaAgZn", "space_group": "P-6m2", "property": "surface energy and work function", "of": {"face": "(1 0 -1 0)", "terminations": ["half a plane of Zn, with Ba at 1.36 Å beneath it as cut", "half a plane of Zn, with Ag at 1.36 Å beneath it as cut"]}, "method": {"name": "r²SCAN on a slab", "program": "dft", "known_error": "In our r²SCAN tests, work functions were 0.2 eV too low on average and up to 0.7 (37 faces of 16 crystals), and five elements' mean surface energies within 21% of measurement; compounds' are untested."}, "notes": ["The surface stress is rough: in our test on one face of a metal, it went from 0.8 to 1.9 N/m with the mesh and the thickness.", "The cut leaves half of one plane on each side, and a face that ends in a whole plane can have very different values.", "The cut breaks 14.0 Ba–Zn (3.54 Å), 9.4 Ba–Ag (3.54 Å) and 7.0 Ag–Zn (2.71 Å) bonds per nm², for the two new faces together.", "The slab's two sides differ, so its energy and stress are their means, and any pair of numbers is in the order of the terminations.", "The slab is bare and stoichiometric. A learned potential (PET-OMat) chose its cut and starting positions, from which r²SCAN relaxed it, with its middle held. A reconstruction may have been missed, and no other thickness was tried."], "caution": "The crystal's structure or ground state is in some doubt; see the notes after the results.", "structure": {"cell": {"a": 4.698, "c": 4.549}, "sites": [["Ba", "1a", 0, 0, 0], ["Ag", "1d", "1/3", "2/3", 0.5], ["Zn", "1f", "2/3", "1/3", 0.5]], "relaxed_in": "r²SCAN", "starting_structure": "a calculated one from the Alexandria database", "slab": {"atoms": 24, "thickness_A": 16.3, "surface_cell": {"a": 4.55, "b": 9.4, "gamma": 90.0}}}, "values": {"mean_surface_energy_J_per_m2": 0.7, "work_function_eV": [2.94, 3.5], "mean_tensile_surface_stress_averaged_over_directions_N_per_m": 0.1, "outer_atoms_move_out_from_slab_middle_A": [{"Zn": -0.21}, {"Zn": -0.1}]}, "ground_state": {"method": "r²SCAN", "program": "dft", "energy_above_hull_meV_per_atom": 20, "magnetic_order": "none"}, "notes_on_the_results": {"notes": ["Another cut of this face gives 0.71 J/m², as the mean of its two sides.", "The remaining notes are on the crystal's structure and ground state.", "Learned potentials relaxed some other structures of this formula and put them higher, and DFT didn't calculate them, so one may still be lower."]}, "run_times": {"this_property": ["The learned potential PET-OMat, first guess at the structure, which DFT may not use (3 atoms): 13 s on 4 vCPUs (AMD EPYC).", "The learned potential PET-OMat, screening and relaxations of candidate slabs, 3 runs (at most 112 atoms): from 30 s (1 face) to 89 s (12 faces) on 16 vCPUs (AMD EPYC), summing to 2.6 min.", "r²SCAN relaxation in a fixed cell (15 atoms, 64 k-points, cell with vacuum, 4 steps): 4 s on one H100 GPU.", "r²SCAN relaxation in a fixed cell (12 atoms, 64 k-points, cell with vacuum, 4 steps): 22 s on 4 vCPUs (Intel Xeon 6975P-C).", "r²SCAN relaxation in a fixed cell, 3 runs (cell with vacuum, 4 steps): from 13 s (12 atoms, 64 k-points) to 31 s (24 atoms, 32 k-points) on 16 vCPUs (AMD EPYC), summing to 73 s.", "r²SCAN single point, 5 runs: from 36 s (3 atoms, 2,160 k-points) to 2.5 min (15 atoms, 144 k-points, cell with vacuum) on 4 vCPUs, summing to 7.5 min.", "r²SCAN single point, 5 runs: from 12 s (6 atoms, 1,260 k-points) to 1.9 min (24 atoms, 84 k-points, cell with vacuum) on 16 vCPUs, summing to 4.5 min.", "Together these used 2.7 vCPU-hours and 4 s of an H100.", "These runs were for 5 cuts of its faces together."]}}